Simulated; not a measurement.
{"formula": "CsNaTiO3", "space_group": "Cmcm", "property": "point defect", "of": {"defect": "Na vacancy"}, "method": {"name": "HSE06 supercell at one k-point, with the atoms held where r²SCAN left them after a search in PBEsol, and corrected for its size", "program": "VASP 6.6.1, with our DFT code for the band gap and the permittivities, and pydefect 0.10.1 for the correction", "known_error": "This sort of defect wasn't checked systematically, but donors' levels deeper than 0.1 eV were 0.3 eV from measured ones on average, and anion vacancies' 0.5 eV; it binds localised holes less deeply than our study in r²SCAN, by up to 2 eV in the widest gaps."}, "notes": ["Charges from +1 to −1 were calculated, in a supercell of 72 atoms whose images lie 11.2 Å apart. There, at one mean-value k-point, away from Γ, VASP relaxed seven defect structures with PBEsol, and then, with r²SCAN, the best at each charge that the defect held. A relaxation stops, often at its first step in the second functional, once it is predicted to gain under 4 meV more in the first or 8 meV in the second, and that gain is counted. One that runs out of steps may have up to 50 meV left. The size correction (after Kumagai and Oba) uses a static permittivity of 7.4 to 16.1 by axis.", "The remaining notes are on the crystal's structure and ground state.", "In a wide-gap oxide of Ti, V, Nb, Ta, Mo or W, the gap in r²SCAN is typically 0 to 15% below the measured edge of absorption, by our tests."], "caution": "Some of these results are doubtful; see the notes after them.", "structure": {"cell": {"a": 6.007, "b": 11.207, "c": 5.627}, "sites": [["Cs", "4c", 0, 0.2317, 0.25], ["Na", "4c", 0, 0.9265, 0.25], ["Ti", "4c", 0, 0.5484, 0.25], ["O", "4c", 0, 0.7045, 0.25], ["O", "8e", 0.2885, 0, 0]], "relaxed_in": "r²SCAN", "starting_structure": "a calculated one from the Materials Project"}, "values": {"host_band_gap_eV": 5.16, "stable_charges": [1, 0, -1], "further_charges_may_be_stable": true, "transition_levels": [{"charges": "+1/0", "above_valence_band_eV": 0.53, "below_conduction_band_eV": 4.63}, {"charges": "0/-1", "above_valence_band_eV": 0.86, "below_conduction_band_eV": 4.31}]}, "ground_state": {"method": "r²SCAN", "program": "our DFT code", "energy_above_hull_meV_per_atom": 0, "magnetic_order": "none"}, "notes_on_the_results": {"notes": ["VASP then ran HSE06 on three of the defect's structures and on the perfect cell, with the atoms held. Those are the states that were stable in r²SCAN or might become so, and the hybrid hasn't tested any other charge. The valence-band top is the perfect cell's highest level, moved by r²SCAN's step from its k-point to the true top, and the gap of 5.2 eV is HSE06's by our DFT code.", "As the Fermi level rises through the gap, the defect's charge goes from +1 to 0, then −1. (+1/0) lies 0.53 eV above the valence-band top and 4.63 eV below the conduction-band bottom. (0/−1) lies 0.86 eV above the valence-band top and 4.31 eV below the conduction-band bottom.", "Counting from the valence-band top, the study from r²SCAN's energies, in the same gap, has (0/−1) at 1.15 eV. That study's energy at a charge of 0 isn't plain r²SCAN's, whose self-interaction tends to spread a carrier. The trapped hole's energy is taken from its orbital, as calculated in the same structure without that carrier.", "At a charge of −1, its 5 nearest O (at first 2.38 to 2.49 Å away) move about 0.15 Å outwards. At a charge of 0, with one unpaired electron and 90% of the atoms' spin on two O, its 5 nearest O (at first 2.38 to 2.49 Å away) move about 0.15 Å outwards. At a charge of +1, its 5 nearest O (at first 2.38 to 2.49 Å away) move by up to 0.2 Å outwards and 0.6 Å inwards, and two O have formed a bond of 1.51 Å.", "At a charge of +1, HSE06 leaves a force of 0.8 eV/Å, net of any in the perfect cell, on an atom, so that state might gain up to some tenths of an eV by relaxing. With self-interaction taken out, the study in r²SCAN traps a hole 1.15 eV from the valence-band top, at a charge of 0. Methods can differ by half an eV or more on such a carrier, even on one structure.", "No starting structure put a second hole into the first one's distortion, so a state with two may lie lower than any here, which would deepen its level or add one.", "In the study in r²SCAN, the last hole at a charge of +1 is bound hardly more deeply, if at all, than one that traps itself in the perfect crystal, which gains 0.64 eV with its self-interaction avoided. So it may belong or pass to the host, and that charge may not be stable. In such a compound of Ti, HSE06's gap may be too wide as well as too narrow, and the levels' depths err with it."]}, "run_times": {"this_property": ["Our DFT code, r²SCAN single point (12 atoms, 48 k-points): 11 s on 4 vCPUs (Intel Xeon).", "Our DFT code, HSE06 single point with band energies, 2 runs (12 atoms, 36 k-points, bands at 1 k-point): 20 s each on 16 vCPUs (AMD EPYC).", "Our DFT code, r²SCAN single point with band energies (12 atoms, 90 k-points, bands at 4 k-points): 15 s on 4 vCPUs (Intel Xeon).", "Our DFT code, r²SCAN DFPT Γ-point phonons, permittivity and Born charges with their ground state (12 atoms, 48 k-points, further k-points of its own for the field's response): 19 s on 16 vCPUs (AMD EPYC).", "pydefect, finite-size charge corrections, 13 runs: 2 to 3 s each on 4 vCPUs, summing to 30 s.", "Its runs, timed or not, include those on the perfect crystal, and the semilocal search for the defect's structures."]}}